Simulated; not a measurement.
{"formula": "Ba5SrAu5", "space_group": "C2/m", "property": "surface energy and work function", "of": {"face": "(0 0 1)", "terminations": ["BaAu, with Au at 1.44 Å beneath it as cut", "Ba, with BaAu at 1.53 Å beneath it as cut"]}, "method": {"name": "r²SCAN on a slab", "program": "dft", "known_error": "In our r²SCAN tests, work functions were 0.2 eV too low on average and up to 0.7 (37 faces of 16 crystals), and five elements' mean surface energies within 21% of measurement; compounds' are untested."}, "notes": ["The surface stress is rough: in our test on one face of a metal, it went from 0.8 to 1.9 N/m with the mesh and the thickness.", "The cut breaks 8.2 Ba–Au (3.26 to 3.35 Å) bonds per nm², for the two new faces together.", "The slab's two sides differ, so its energy and stress are their means, and any pair of numbers is in the order of the terminations.", "The slab is bare and stoichiometric. A learned potential (PET-OMat) chose its cut and starting positions, from which r²SCAN relaxed it, with its middle held. A reconstruction may have been missed, and no other thickness was tried.", "The values leave out spin–orbit coupling."], "structure": {"cell": {"a": 14.807, "b": 6.574, "c": 9.35, "beta": 108.52}, "sites": [["Ba", "2a", 0, 0, 0], ["Ba", "4i", 0.3261, 0, 0.1719], ["Ba", "4i", 0.3292, 0, 0.6566], ["Sr", "2c", 0, 0, 0.5], ["Au", "2d", 0, 0.5, 0.5], ["Au", "4i", 0.1592, 0, 0.334], ["Au", "4i", 0.1634, 0, 0.8278]], "relaxed_in": "r²SCAN", "starting_structure": "a calculated one from the Alexandria database", "slab": {"atoms": 22, "thickness_A": 17.7, "surface_cell": {"a": 6.57, "b": 8.1, "gamma": 113.9}}}, "values": {"mean_surface_energy_J_per_m2": 0.46, "work_function_eV": [2.35, 2.31], "mean_tensile_surface_stress_averaged_over_directions_N_per_m": 0.2, "outer_atoms_move_out_from_slab_middle_A": [{"Au": -0.15, "Ba": -0.17}, {"Ba": -0.15}]}, "ground_state": {"method": "r²SCAN", "program": "dft", "energy_above_hull_meV_per_atom": 35, "magnetic_order": "none"}, "notes_on_the_results": {"notes": ["Another cut of this face gives 0.46 J/m²."]}, "run_times": {"this_property": ["The learned potential PET-OMat, first guess at the structure, which DFT may not use (11 atoms): 9 s on 4 vCPUs (AMD EPYC).", "The learned potential PET-OMat, screening and relaxations of candidate slabs, 3 runs (at most 112 atoms): from 35 s (1 face) to 3.0 min (15 faces) on 16 vCPUs (Intel Xeon), summing to 4.4 min.", "r²SCAN relaxation in a fixed cell, 4 runs (cell with vacuum, 4 steps): from 50 s (44 atoms, 12 k-points) to 2.2 min (44 atoms, 15 k-points) on 16 vCPUs, summing to 6.3 min.", "r²SCAN single point, 8 runs: from 26 s (11 atoms, 648 k-points) to 3.4 min (44 atoms, 27 k-points, cell with vacuum) on 16 vCPUs, summing to 10 min.", "Together these used 5.6 vCPU-hours.", "These runs were for 4 cuts of its faces together."]}}